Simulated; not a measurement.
{"formula": "Bi2Se2S", "space_group": "R3m", "property": "point defect", "of": {"defect": "Se on Bi's site", "site": ["Bi", "3a", 0, 0, 0]}, "method": {"name": "r²SCAN+rVV10 supercell at one k-point, searched from several starting structures in PBEsol, corrected for its size, and set against HSE06's band edges", "program": "VASP 6.6.1, with our DFT code for the band edges and the permittivity, and pydefect 0.10.1 for the correction"}, "notes": ["Charges from +1 to −1 were calculated, in a supercell of 50 atoms whose images lie 10.9 Å apart. There, at one mean-value k-point, away from Γ, VASP relaxed 13 defect structures with PBEsol, and then, with r²SCAN+rVV10, the best at each charge that the defect held. A relaxation stops, often at its first step in the second functional, once it is predicted to gain under 4 meV more in the first or 8 meV in the second, and that gain is counted. One that runs out of steps may have up to 50 meV left. The size correction (after Kumagai and Oba) uses a static permittivity of 13 to 83 by axis. Of two sites it is on the one that is lowest at a charge of +1, by 0.08 eV in PBEsol. Its other charges were started only there, and on another site its levels may differ.", "Only the nearest neighbours are listed, so longer bonds may be left out.", "The remaining notes are on the crystal's structure and ground state.", "The ground state's two gaps alone don't show whether spin–orbit coupling has inverted the bands.", "Without spin–orbit coupling, the gap in r²SCAN+rVV10 of a compound of Pb, Bi or Po can be far wider than the real one, as it is in PbTe and Bi₂Te₃.", "With spin–orbit coupling a gap in r²SCAN+rVV10 is usually too narrow, unless the bands are inverted, so it needn't be nearer the real one than the gap without."], "values": {"host_band_gap_eV": 1.11, "stable_charges": [1, -1], "further_charges_may_be_stable": true, "transition_levels": [{"charges": "+1/-1", "above_valence_band_eV": 0.57, "below_conduction_band_eV": 0.54}], "formation_energy_with_fermi_level_at_valence_band_top_eV": {"+1": 0.35, "0": 0.97, "-1": 1.49}, "formation_energy_with_fermi_level_in_mid_gap_eV": 0.9, "growth_for_these_energies": {"favours_the_defect": "most", "chemical_potentials_from_elements_at_0_K_eV": {"Se": 0.0, "Bi": -1.1}, "in_equilibrium_with": ["the phases into which the crystal would decompose, in its place", "elemental Se", "solid Bi₂Se₃ from the Materials Project"]}, "opposite_growth": {"chemical_potentials_from_elements_at_0_K_eV": {"Se": -0.73, "Bi": 0.0}, "in_equilibrium_with": ["the phases into which the crystal would decompose, in its place", "elemental Bi", "solid Bi₂Se₃ from the Materials Project"], "adds_to_formation_energy_eV": 1.83}, "capture_of_a_carrier": {"charge_before": 0, "captures": "electron", "zero_phonon_line_eV": 0.58, "relaxation_energy_eV": 0.53, "mean_phonon_energy_meV": 13, "huang_rhys_factor": 39.9, "classical_barrier_to_nonradiative_capture_eV": 0.0, "emission_peak_if_radiative_eV": null, "emission_width_at_300_K_eV": null}}, "structure": {"cell": {"a": 4.104, "c": 28.899}, "sites": [["Bi", "3a", 0, 0, 0], ["Bi", "3a", 0, 0, 0.1981], ["Se", "3a", 0, 0, 0.3876], ["Se", "3a", 0, 0, 0.5985], ["S", "3a", 0, 0, 0.8168]], "relaxed_in": "r²SCAN+rVV10", "starting_structure": "a calculated one from the Open Quantum Materials Database"}, "ground_state": {"method": "r²SCAN+rVV10", "program": "our DFT code", "energy_above_hull_meV_per_atom": 23, "magnetic_order": "none"}, "notes_on_the_results": {"notes": ["Aligned by the mean electrostatic potential, HSE06's valence-band top lies 0.19 eV below r²SCAN+rVV10's, and its conduction-band bottom 0.06 eV above r²SCAN+rVV10's, whose gap is 0.87 eV with the supercell's settings. These values leave out spin–orbit coupling, which narrows the ground state's gap by 0.65 eV. Unless it is said below, a deep level stays put while those edges move, so its depth changes by that edge's shift.", "The level (+1/−1) takes more than one electron at once, but there the charge 0 lies 0.05 eV higher, so near that a negative U isn't shown.", "At a charge of +1, it has 6 Se at 2.51 to 2.98 Å, where Bi had 6 Se at 2.84 to 3.08 Å. At a charge of −1, it has 3 Se at 2.52 to 2.64 Å, where Bi had 6 Se at 2.84 to 3.08 Å (of which 3 Se are now 4.03 to 4.08 Å away), and lies 1.3 Å off the site.", "These energies put the crystal 21 meV per atom above its competing phases of other formulas, which is within the functional's error, so it is taken as level with them, which narrows the chemical potentials' range or fixes them.", "At a charge of 0 the defect can capture an electron from the conduction-band bottom, which frees 0.58 eV. The atoms then move, by 9.5 amu^½ Å in mass-weighted distance, and give 0.53 eV to phonons, so the emission peaks at 0.06 eV. Of that relaxation, 0.09 eV is the correction for the cell's size, mostly for the ions' polarisation beyond it. The motion and its forces are only those within the cell. By the forces that set off that motion, the phonons' mean energy is 13 meV, and so the Huang–Rhys factor is 40. That makes the band 0.20 eV wide at half its height in the cold, and 0.39 eV at 300 K. The two states' parabolas cross 0.00 eV up, which is the classical barrier to capture without light. Any error in HSE06's gap passes into these energies. This capture is at the level (0/−1), 0.53 eV above the valence-band top and 0.58 eV below the conduction-band bottom. That isn't among the levels above, since the state at a charge of 0 misses being stable by 0.05 eV where it comes nearest. In that state, with one unpaired electron and 71% of the atoms' spin on two Se, it has 3 Se at 2.39 to 2.97 Å, where Bi had 6 Se at 2.84 to 3.08 Å (of which 3 Se are now 3.35 to 3.44 Å away), and lies 0.5 Å off the site. Stiff modes rule the phonons' mean energy, so the Huang–Rhys factor is a lower bound. By these energies so much of what the capture frees goes to phonons that it would hardly give light, so its peak and width are only for information. In our tests in GaN, this method's emission peaks were 0.15 to 0.9 eV too low.", "The remaining notes are on the crystal's structure and ground state.", "The crystal lies 23 meV per atom above another structure of this formula, one built by analogy with a form of Bi₂Te₂S, in space group R-3m."], "on_the_method": {"known_error": "This sort of defect wasn't checked systematically, but donors' levels deeper than 0.1 eV were 0.4 eV from measured ones on average, and anion vacancies' 0.6 eV; formation energies were 0.5 eV off for Schottky and Frenkel pairs, nearly all in halides, and a like calculation of neutral oxygen vacancies was 0.8 eV off."}}, "run_times": {"this_property": ["Our DFT code, r²SCAN single point, 2 runs (5 atoms): 7 s (100 k-points) and 9 s (338 k-points) on 4 vCPUs (AMD EPYC).", "Our DFT code, r²SCAN single point with band energies, 2 runs (5 atoms, 200 k-points): 10 s (bands at 7 k-points) and 19 s (bands at 104 k-points) on 4 vCPUs (AMD EPYC).", "Our DFT code, HSE06 single point with band energies (5 atoms, 121 k-points, bands at 5 k-points): 90 s on 16 vCPUs (AMD EPYC).", "Our DFT code, r²SCAN single point with band energies (5 atoms, 144 k-points, bands at 4 k-points): 7 s on 4 vCPUs (AMD EPYC).", "Our DFT code, r²SCAN DFPT Γ-point phonons, permittivity and Born charges with their ground state (5 atoms, 200 k-points, 675-point k-mesh for the density and further k-points of its own for the field's response): 69 s on 16 vCPUs (AMD EPYC).", "pydefect, finite-size charge corrections, 14 runs: 2 to 3 s each on 4 vCPUs, summing to 31 s.", "Its runs, timed or not, include those on the perfect crystal, and any on an element, but not those behind its hull of competing phases."]}}